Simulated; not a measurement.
{"film": "amorphous In–Ga–Zn oxide (In:Ga:Zn = 1:3:2)", "defect": "one added H", "method": "Plane-wave PAW DFT in VASP 6.6.1, with the potentials In_d, Ga_d_GW, Zn, O and H, at 450 eV, in a periodic amorphous cell of about 72 metal atoms, made self-consistent at the one k-point (¼, ¼, ¼). Each run begins with a rough one in PBEsol, which in a charged cell gives a BRMIX warning, as it starts from neutral atoms. Every run is a single point at a structure that r²SCAN relaxed in our DFT code, in a cell that a learned potential had quenched. A defect's structure is a minimum from a search about one site. It needn't be the lowest there, nor its charge the stable one. The cell has one defect for about 100 O, and a uniform background cancels any charge. Its O are matched to the perfect film's by the least movement, which also names any vacant site, and a distance from the defect is from the nearest of that site and its H. r²SCAN and LAK are meta-GGAs, and HSE06 is a screened hybrid. A shift is a core electron's binding energy, as XPS sees it, less its element's mean in the perfect cell. An initial-state shift has no hole, and is that of the depth of r²SCAN's 1s level, for the metals too. A shift with the hole comes from the cost in total energy of taking an electron from one atom's O 1s, In 3d, Ga 2p or Zn 2p shell and out of the cell, while the valence electrons relax, without spin, and the atoms and the other core electrons are held. That cost less the 1s level's depth is set against its mean over eight O, or two atoms of that metal, drawn at random from the perfect cell, and the difference is added to the initial-state shift. A defect's cell is aligned with the perfect one on the levels of the half of the atoms that lie furthest from the defect. The atoms described are any hydroxyl's O, the nearest metal to any H on metal and, where electrons are trapped, the nearby metal or pair of metals whose spheres gain most s electrons in r²SCAN. Beside an H, those must also match the metals that hold the electrons in our DFT code. If that leaves no O or no metal, the most changed one is added, which is that within 4 Å whose 1s level the defect moves most, up or down. In, Ga and Zn count as bonded to O within 2.65, 2.35 and 2.5 Å, and to H within 2.45, 2.2 and 2.25, and H to O within 1.3.", "film's_making": "The film is modelled by 8 cubic, periodic and stoichiometric cells of 168 atoms, with no surface and no hydrogen of their own. A learned potential cooled each from a melt, at 10 K/ps from 1,900 to 700 K, at no pressure. r²SCAN relaxed the cells to zero pressure, though a cube keeps a shear stress of about 1 GPa, and aged them: it put a vacancy (neutral, and +2) or a proton at each O, or a hydride beside each metal atom, relaxed, undid that and relaxed again, and kept any form that was over 0.04 eV lower with no O–O or metal–metal bond. A wider search can still find lower ones. A sputtered or ALD film isn't made so, and its structure may differ.", "known_errors": "An initial-state shift can have the wrong sign beside a defect: in our first 450 or so defects, r²SCAN's hole added 0.4 to 1.0 eV at a hydroxyl, and took 0.3 to 1.0 eV from a metal with trapped electrons, 0.2 ± 0.1 from a hydride's metal and 0.1 ± 0.2 from an O beside a vacancy. Beside a charged defect that was alone, with no free carriers, the shifts would be roughly 0.2 eV higher for each positive charge and lower for each negative one, which can be 100% of them, and that isn't added. The few drawn atoms leave the zero of the shifts with a hole unsure by about 0.04 eV, or 8% of a shift of 0.5 eV. In five defects' cells, a cutoff of 600 eV or four k-points moved r²SCAN's shifts by at most 0.01 eV, or 2% of their mean size. Between gases, such shifts were within about 5% of those of PySCF with all electrons, though each metal had only two or three gases. No larger cell was tried, and no second code has repeated a film.", "lab_check": "Against hydroxyls' measured O 1s shifts in eight crystalline hydroxides and oxyhydroxides, r²SCAN's were 14% (0.16 eV) off on average, mostly too small, which passes our bar of 25%. LAK's and HSE06's were 12% off. In amorphous InGaZnO₄, ZnGa₂O₄ and ZnAl₂O₄, seven separations of O 1s from a metal's line, less the same in that metal's own oxide, were 92% (0.23 eV) off in r²SCAN, which misses that bar, though the sources themselves scatter by 0.1 to 0.3 eV. The shifts of metal–metal bonds in GaSe and InSe had the right sign and were 33% too small, but are too few for a test. No shift at a vacancy or a hydride was checked.", "series": "XPS shifts: added H atoms in amorphous In–Ga–Zn oxide (In:Ga:Zn = 1:3:2)", "cell": {"name": "cell 4, site 126", "atoms_with_no_defect": "In12 Ga36 Zn24 O96", "side_Å": 12.92, "film's_density_g/cm³": 5.48}, "charge": "−1", "hydrogen_is": "a hydroxyl", "atoms_within_4_Å_of_the_defect_or_described_below,_by_their_numbers_in_this_cell,_xyz_in_Å": "H 168: 0.00 0.00 0.00; O 128: 0.29 -0.73 -0.69; O 93: -0.41 0.83 1.09; Ga 37: 0.45 -2.30 0.30; Ga 16: 0.87 0.20 -2.20; O 144: 0.19 1.79 -1.79; In 11: -2.34 0.11 -1.04; In 10: 1.35 0.66 2.12; O 126: 0.92 -1.66 1.98; Ga 23: -1.99 0.60 2.23; Zn 71: -0.93 2.71 1.28; O 90: 3.05 0.33 0.91; O 150: -1.18 -3.08 -0.04; O 162: -3.02 -0.71 1.15; O 122: 2.72 0.11 -2.27; O 83: -2.80 2.04 1.23; O 106: -2.62 -1.69 -2.16; Zn 53: 3.60 1.13 -0.86; O 125: 0.45 -0.41 -3.89", "about_this_form": ["In r²SCAN this form's highest filled level lies over the conduction edge or within 0.3 eV of it, so in a larger cell the band may take its electrons.", "Its H is bonded as at charge +1, and metals nearby trap the two further electrons. Except in Ga-rich films with no In, such forms nearly always lie over their site's form at +1 in HSE06, even with the Fermi level at the conduction edge."], "atoms": [{"line": "O 1s of atom 128", "is": "a hydroxyl's O", "neighbours_(and_how_many_O_each_metal_has)": "Ga at 1.86 Å (4 O), Ga at 1.87 Å (4 O); H at 1.046 Å", "from_the_defect_Å": 1.05, "in_the_perfect_film": "Ga at 1.81 Å (4 O), Ga at 1.81 Å (4 O), In at 2.18 Å (6 O)", "moved_from_there_Å": 0.09, "initial-state_shift_in_r²SCAN_eV": 0.95, "of_which_the_change_from_the_perfect_film_eV": 0.93, "shift_with_the_hole_eV": {"r²SCAN": 1.31, "LAK": 1.39, "HSE06": 1.29}}, {"line": "In 3d of atom 11", "is": "a metal with a share of the trapped electrons", "neighbours": "O at 2.14 and 2.43 Å; nearest metal Ga at 3.01 Å", "from_the_defect_Å": 2.57, "in_the_perfect_film": "O at 2.11, 2.15, 2.18, 2.28, 2.30 and 2.37 Å; nearest metal Ga at 2.99 Å", "moved_from_there_Å": 0.83, "s_electrons_gained_in_r²SCAN": 0.47, "initial-state_shift_in_r²SCAN_eV": 0.03, "of_which_the_change_from_the_perfect_film_eV": -0.6, "shift_with_the_hole_eV": {"r²SCAN": -0.58, "LAK": -0.53, "HSE06": -0.64}}], "other_atoms_within_4_Å": {"columns": "the atom (and its neighbours), its distance from the defect in Å, its initial-state shift in r²SCAN, and the change in that from the perfect film, in eV", "rows": ["O 93 (InGaZn, was In2GaZn) 1.43 0.30 -0.08", "Ga 37 (4 O) 2.37 0.27 0.24", "Ga 16 (4 O) 2.38 -0.09 -0.02", "O 144 (Ga2, was InGa2) 2.54 -0.74 -0.71", "In 10 (5 O) 2.60 0.18 -0.01", "O 126 (InGaZn2) 2.74 0.34 -0.09", "Ga 23 (5 O, was 4 O) 3.05 0.31 -0.39", "Zn 71 (4 O) 3.13 0.43 -0.05", "O 90 (InGaZn) 3.20 0.03 -0.05", "O 150 (Ga2Zn) 3.30 -0.08 -0.08", "O 162 (In2GaZn) 3.31 0.04 -0.50", "O 122 (InGa2Zn) 3.54 0.15 -0.03", "O 83 (Ga2Zn, was InGaZn) 3.68 -0.51 -0.40", "O 106 (In2Ga) 3.79 -0.60 -0.62", "Zn 53 (4 O) 3.87 0.25 0.04", "O 125 (InGa2) 3.94 0.23 0.10"]}, "initial-state_shifts_in_r²SCAN_of_the_cell's_95_O_other_than_a_hydroxyl's": {"mean_change_from_the_perfect_film_of_the_10_within_4_Å_eV": -0.24, "greatest_eV": {"here": 0.94, "at_the_same_sites_in_the_perfect_film": 0.98}, "number_over_+0.8_eV": {"here": 1, "at_the_same_sites_in_the_perfect_film": 1}}, "rough_addition_to_the_shifts_beside_the_defect_if_it_were_alone,_with_no_background_or_free_carriers,_as_a_point_charge_in_the_film's_calculated_static_permittivity_eV": -0.23, "mean_seconds_for_one_hole_on_16_vCPUs,_with_the_last_two_starting_from_r²SCAN's_orbitals": {"the start in PBEsol": 260, "r²SCAN": 473, "LAK": 598, "HSE06": 2892}, "run_times": ["r²SCAN ground state, with core levels and field gradients, in VASP, 2 runs (168 to 169 atoms): 427 to 820 s each on 16 vCPUs (AMD EPYC, Intel Xeon).", "single points with a core hole in r²SCAN, then LAK, then HSE06, in VASP, 2 runs (169 atoms): 3,375 to 5,071 s each on 16 vCPUs (AMD EPYC).", "LAK ground state, with core levels and field gradients, in VASP (169 atoms): 924 s on 16 vCPUs (AMD EPYC).", "HSE06 ground state, with core levels and field gradients, in VASP (169 atoms): 2,879 s on 16 vCPUs (Intel Xeon)."]}